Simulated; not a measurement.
{"formula": "HfPd6Al5", "space_group": "Immm", "property": "optical response and colour of a metal", "method": {"name": "r²SCAN", "program": "dft", "known_error": "In our tests on 21 metals, its reflectance near 633 nm missed the measured one by 4 percentage points in the median, but by 19 to 28 in copper, TiN and AuAl₂, and in an earlier test by 38 in VN."}, "notes": ["The spectrum is that of independent particles, without local fields or spin–orbit coupling. The free electrons' damping isn't calculated, but taken as 0.1 eV. The transitions between bands are smeared by 0.1 eV, and their lifetimes, which would smooth peaks and dips, are left out.", "A reflectance is a flat surface's at normal incidence, and the colour is that of its mirror reflection in daylight. They and ε are means over polarisations. The film is free-standing and has that mean ε, and the sunlight is AM1.5G. The sphere is far smaller than the wavelength, and a value for a range is a mean over photon energy.", "The lowest plasmon is taken as the first energy at which ε₁ rises through zero with an ε₂ under 2, or under 5 if that zero is sharp. The strongest peak of energy loss can lie far higher. Over 8 eV ε₁ often grazes zero, so the plasmon can be many eV wide, and another zero could have counted. Its energy hasn't been tested against measurement."], "structure": {"cell": {"a": 4.378, "b": 6.256, "c": 13.105}, "sites": [["Hf", "2a", 0, 0, 0], ["Pd", "4h", 0, 0.2378, 0.5], ["Pd", "8l", 0, 0.2549, 0.1697], ["Al", "2d", 0.5, 0, 0.5], ["Al", "4i", 0, 0, 0.3321], ["Al", "4j", 0.5, 0, 0.1658]], "relaxed_in": "r²SCAN", "starting_structure": "a calculated one from the Alexandria database"}, "values": {"unscreened_plasma_energy_of_free_electrons_eV": 4.82, "least_unscreened_plasma_energy_over_polarisations_eV": 3.74, "polarisation_of_plasmon_and_onset": "along b", "lowest_plasmon_eV": 17.05, "interband_onset_eV": null, "reflectance_percent": {"450 nm": 50, "550 nm": 50, "633 nm": 54, "650 nm": 55}, "permittivity_at_633_nm": {"ε1": -3.6, "ε2": 14}, "interband_ε2": {"0.5 eV": 84, "0.75 eV": 45, "1 eV": 32, "1.25 eV": 19, "1.5 eV": 17, "2 eV": 14, "3 eV": 8.3, "5 eV": 7.7}, "plasmonic_quality_−ε1/ε2_at_633_nm": 0.25, "colour_CIELAB": {"L*": 77, "a*": 1, "b*": 1, "C*": 2}, "sunlight_absorbed_by_an_opaque_piece_percent": 38, "daylight_through_a_10_nm_film_percent": 31, "width_of_hyperbolic_range_eV": 0.0, "absorption_of_a_small_sphere_in_water_um2_per_um3": {"400 to 700 nm": 23, "700 to 1350 nm": 6.1}, "mean_interband_ε2_from_800_to_2500_nm": 35}, "ground_state": {"method": "r²SCAN", "program": "dft", "energy_above_hull_meV_per_atom": 63, "magnetic_order": "none"}, "notes_on_the_results": {"notes": ["The free electrons' plasma energy is 4.82 eV (5.1 along a, 5.4 along b and 3.7 along c). The plasmon is given for light polarised along b, where the crystal conducts best. That polarisation's ε₁ first rises through zero at 3.30 eV, but with an ε₂ of 6.1 that is too damped to count as a plasmon. The lowest zero that is sharp, or has little loss, is the plasmon at 17.05 eV.", "For light polarised along b, the ε₂ of the transitions between bands is already over 1 at 0.3 eV, the lowest energy that is looked at, so no onset is given. A clear window, in which it stays under 1 just above the plasmon, is looked for only where the plasmon lies under 5 eV.", "At 633 nm, depending on the polarisation, it reflects 49% along a, 54% along b and 59% along c, a contrast of 10 points.", "The absorption of a small sphere of it in water has no strong, clear peak between 0.5 and 5 eV, but rises to 54 μm² per μm³ by 5 eV. The sphere's plasmon needs ε₁ near −3.5 and a small ε₂.", "From 6.43 eV to 8 eV, the highest that is looked at, ε₁ is negative for one polarisation and positive for another, and that is the widest of several such stretches. But to count as hyperbolic it has to be larger in size than ε₂ in both, and no such range is 0.05 eV wide. Within that stretch it comes nearest at 7.02 eV, where ε is 0.92 + 5.6i along a, −0.89 + 5.5i along b and −0.29 + 5.8i along c."]}, "run_times": {"this_property": ["r²SCAN single point with independent-particle optics (12 atoms, 320 k-points, 160-point k-mesh for the optics, 166 bands, k·p interpolation between the k-points): 2.3 min on 4 vCPUs (AMD EPYC)."]}}